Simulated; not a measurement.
{"formula": "Sr2Rh2Br", "space_group": "P6_3/mmc", "property": "relaxed structure and formation energy", "method": {"name": "r²SCAN+rVV10", "program": "dft", "known_error": "On compounds with a large volume per atom in our tests, it missed measured formation enthalpies by 0.06 eV per atom and volumes by 1.7% on average. Its competing phases and elements may have used any of our builds. Put on one zero, their energies agreed within 0.13 meV per atom in nine of ten, but about one magnetic run in fifty ended in another state."}, "notes": ["A learned potential took the relaxation's first steps, and DFT finished it. No distortion of lower symmetry was looked for, except any that an order of spins or orbitals brings, so the crystal may be unstable against one.", "The hull is built from a list of measured and predicted phases of these elements, in the same method. Most of those were relaxed by a learned potential and then loosely by DFT, which in a few left the potential's cell as it was.", "In our tests the cohesive energies of 22 transition metals missed by 0.4 eV per atom on average, and a compound carries its elements' errors in proportion.", "The states at the Fermi level are averaged over about 0.1 eV.", "The formation energy is relative to fcc Sr (ferromagnetic in r²SCAN+rVV10, unlike the real metal; the moments lower that metal by about 8 meV per Sr atom), fcc Rh and solid Br₂.", "Our list of phases has no other structure of this formula, so none was compared.", "The calculation leaves out spin–orbit coupling, which is strong on Rh, and can change or remove the moments, and with them the order and any gap.", "r²SCAN+rVV10 can give a metal moments that are too large, or that the real one lacks, and can choose the wrong order."], "caution": "Some of these results are doubtful; see the notes after them.", "values": {"formation_energy_eV_per_atom": -0.931, "energy_above_hull_meV_per_atom": 0, "cohesive_energy_eV_per_atom": 4.33, "band_gap_eV": 0.0, "states_at_fermi_level_per_eV_per_atom": 0.49, "unenhanced_sommerfeld_coefficient_mJ_per_K2_per_mol_of_atoms": 1.16, "density_g_per_cm3": 5.62, "volume_Å3_per_atom": 27.26, "magnetic_order": "antiferromagnetic", "kind_of_order_is_decided_in_this_method": false, "net_moment_μB_per_formula_unit": 0.0, "dimensions_of_bonding": 3, "is_polar": false, "nearest_neighbours_Å": {"Rh–Rh": 2.47, "Sr–Rh": 3.17, "Sr–Br": 3.36}, "neighbours": {"Sr": "6 Rh (3 at 3.17 and 3 at 3.21 Å) and 3 Br at 3.36 Å", "Rh": "3 Rh at 2.47 Å and 6 Sr (3 at 3.17 and 3 at 3.21 Å)", "Br": "6 Sr at 3.36 Å [BrSr₆ trigonal prism]"}, "lowest_mixture_of_other_formulas": [{"formula": "SrRh2", "space_group": "Fd-3m", "share_of_atoms": 0.45, "formation_energy_eV_per_atom": -0.263, "structure_is_from": "the Materials Project"}, {"formula": "Sr2RhBr", "space_group": "P2_1/m", "share_of_atoms": 0.4, "formation_energy_eV_per_atom": -1.062, "structure_is_by_analogy": true}, {"formula": "SrBr2", "space_group": "P4/n", "share_of_atoms": 0.15, "formation_energy_eV_per_atom": -2.424, "structure_is_from": "the Materials Project"}], "energy_above_that_mixture_meV_per_atom": -25}, "structure": {"cell": {"a": 4.286, "c": 17.138}, "sites": [["Sr", "4e", 0, 0, 0.1178], ["Rh", "4f", "1/3", "2/3", 0.5017], ["Br", "2c", "1/3", "2/3", 0.25]], "relaxed_in": "r²SCAN+rVV10", "before_relaxation": {"source": "a guess, made by putting other elements into another crystal's structure, and relaxing or resizing it with learned potentials", "space_group": "P6_3/mmc", "cell": {"a": 4.274, "c": 17.203}, "sites": [["Sr", "4e", 0, 0, 0.1181], ["Rh", "4f", "1/3", "2/3", 0.5017], ["Br", "2c", "1/3", "2/3", 0.25]]}}, "notes_on_the_results": {"notes": ["Through its 3 Br, Sr shares a face with 1 Sr, and corners with 12 Sr (Sr–Br–Sr 79 to 137°). That count leaves out Rh.", "The relaxed crystal is itself among the listed phases, one built by analogy with a form of Sr₂Ni₂Br.", "The magnetic order is undecided, since the lowest states are too close to rank with confidence."]}, "run_times": {"relaxation_and_ground_state": ["The learned potential PET-MAD, first guess at the structure, which DFT may not use (10 atoms): 10 s on 4 vCPUs (Intel Xeon).", "r²SCAN+rVV10 single point, 5 runs (10 atoms): from 6 s (128 k-points, light settings) to 13 s (128 k-points, spin-polarised, light settings) on 4 vCPUs (AMD EPYC), summing to 47 s.", "r²SCAN+rVV10 single point, 7 runs (spin-polarised): from 7 s (10 atoms, 432 k-points) to 20 s (20 atoms, 64 k-points, light settings) on 16 vCPUs, summing to 86 s.", "r²SCAN+rVV10 relaxation (10 atoms, 243 k-points, spin-polarised, 5 steps): 8 s on 16 vCPUs (AMD EPYC).", "r²SCAN+rVV10 single point, 2 runs (10 atoms, 128 k-points, spin-polarised, light settings): 41 to 42 s each on 4 vCPUs (AMD EPYC).", "r²SCAN+rVV10 single point with band energies (10 atoms, 432 k-points, bands at 111 k-points, spin-polarised): 21 s on 16 vCPUs (AMD EPYC).", "Together these used 40 vCPU-minutes."]}}